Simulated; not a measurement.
{"reaction": "Zn(acac)2(PMe3) → Zn(acac)2 + PMe3", "what": "Loss of PMe3 from bis(acetylacetonato)(trimethylphosphine)zinc as a neutral molecule, in the gas", "ligands": {"acac": "acetylacetonato", "PMe3": "trimethylphosphine"}, "about": "Each species is calculated as one uncharged molecule in vacuum, in its lowest form found, whatever its form in a real solid, liquid or vapour. Molecules are chosen to fill series, and some have never been made.", "series": ["Loss of L from Zn(acac)2L as a neutral molecule, in the gas", "Loss of PMe3 from Zn(PMe3)Z2 as a neutral molecule, in the gas"], "method": {"program": "The DFT code, in Gaussian basis sets, with all electrons and scalar relativity (X2C).", "structures": "Shapes, conformers and spins were searched with the learned potential OrbMol-v2. The lowest few of each spin were then relaxed in PBE0-D3(BJ), which also gave the harmonic vibrations. That used x2c-TZVPPall on C and H, and the energies' basis on other atoms.", "energies": "Single points on those structures, each with a search for lower electronic states, in x2c-TZVPPall (quadruple zeta from K on) with added diffuse functions, and with no counterpoise correction. Open shells are unrestricted, and so is a singlet where that lowers it. Each species has the spin that is lowest in ωB97M-V, which is the main method. ωB97M(2) is a double hybrid.", "thermal_terms": "An ideal gas at 1 bar, of rigid rotors with PBE0-D3(BJ)'s unscaled harmonic vibrations. The entropy of modes under about 100 cm⁻¹ is damped by Grimme's formula. Only one conformer counts, so entropies and free energies of floppy molecules are rough. All the methods share these terms, and the spin–orbit shift.", "charges_and_bond_orders": "Intrinsic charges and spin populations come from the DFT code's own form of intrinsic atomic orbitals, and bond orders are Wiberg–Mayer indices in similar orbitals.", "spin_orbit_coupling": "Only degenerate radicals' first-order lowering is counted, from their PBE0 orbitals, or for a free atom from the DFT code's built-in PBE atom."}, "check_against_measurements": "This reaction counts as unchecked, as the check had too few cases like it. On 25 measured binding enthalpies of neutral ligands (mostly CO on transition metals, and amines and ethers on group 13), ωB97M-V is off by a mean of 13 kJ/mol (12%), and misses the marks that were set beforehand.", "check_of_the_search": "Of 139 random reactions that were searched again, with 2.5 times the effort and other random starts, 0 of 263 species and 2 of 32 saddles came out over 4 kJ/mol lower. The largest fall in a barrier was 41 kJ/mol (13%). The reaction enthalpies moved by a mean of 0.1 kJ/mol (0.04%). That leaves out 1 whose repeat hadn't ended.", "products_less_reactants": {"enthalpy_at_298_K_kJ_per_mol": {"ωB97M-V": 39.7, "PBE0-D3(BJ)": 43.5, "r²SCAN-D4": 45.3, "ωB97M(2)": 39.3}, "agreement": "The 4 values agree on its sign. They span 6 kJ/mol, or 15% of ωB97M-V's.", "its_parts_kJ_per_mol": {"ωB97M-V electronic energy": 44.8, "spin–orbit shift": 0.0, "PBE0-D3(BJ) zero-point energy": -1.5, "heating to 298 K": -3.6}, "PBE0-D3(BJ)_entropy_at_298_K_J_per_mol_K": 133, "ωB97M-V_Gibbs_energy_at_1_bar_kJ_per_mol": {"298 K": 0, "500 K": -30, "700 K": -60}, "D3(BJ)_dispersion's_part_of_PBE0's_value_kJ_per_mol": 25.1}, "the_broken_bond_in_PBE0-D3(BJ)": {"ligand": "PMe3", "distances_Å": {"Zn–P": 2.401}, "bond_order": 0.28, "relaxed_force_constant_N_per_m": 69, "ligand's_intrinsic_charge_e": 0.14, "ligand's_Bader_charge_e": 0.22, "electronic_energy_to_part_the_unrelaxed_fragments_kJ_per_mol": 131, "their_relaxation_afterwards_kJ_per_mol": {"the rest": -74, "the ligand": -9}}, "ceilings_on_the_rate": {"method": "A rough ceiling, as no path was searched: the equilibrium constant, times the rate at which the two products would rejoin if every collision of hard spheres 5 Å across did so, and at most kT/h. A barrier to rejoining, a change of spin or the need to line up makes the real rate lower, perhaps by powers of ten. It's the forward rate alone, in the high-pressure limit, so a small molecule at a reactor's pressure can be far slower, and a surface far faster. The rates aren't checked against measurements, and an error of 10 kJ/mol changes one 8-fold at 300 °C. The methods share their entropies, whose error can be tenfold too, and isn't in the spread.", "200 °C": {"log10_of_the_rate_per_s": {"ωB97M-V": 12.6, "PBE0-D3(BJ)": 12.2, "r²SCAN-D4": 12.0, "ωB97M(2)": 12.6}, "spread_across_methods_in_powers_of_ten": 0.7, "in_ωB97M-V": {"set_by": "the products' parting", "ΔH_kJ_per_mol": 37, "log10_of_the_prefactor_of_exp(−ΔH/RT)_per_s": 16.6}}, "300 °C": {"log10_of_the_rate_per_s": {"ωB97M-V": 13.1, "PBE0-D3(BJ)": 13.1, "r²SCAN-D4": 12.9, "ωB97M(2)": 13.1}, "spread_across_methods_in_powers_of_ten": 0.2, "at the cap that kT/h sets": ["ωB97M-V", "PBE0-D3(BJ)", "ωB97M(2)"]}, "400 °C": "In every method it's at the cap that kT/h sets, 10^13.1 per s, so the energies don't limit it."}, "species": [{"species": "Zn(acac)2(PMe3)", "name": "bis(acetylacetonato)(trimethylphosphine)zinc", "formula": "C13H23O4PZn", "spin": "singlet", "starts_relaxed": {"by the learned potential": 48, "by DFT, until clearly higher": 4}, "in_PBE0-D3(BJ)": {"bonds_to_the_centre": [{"ligand": "acac", "count": 1, "binds": "by 2 of its 2 possible donor atoms", "distances_Å": {"Zn–O": [1.965, 2.074]}, "sum_of_those_bonds'_orders": 0.34, "ligand's_intrinsic_charge_e": -0.8}, {"ligand": "acac", "count": 1, "binds": "by 2 of its 2 possible donor atoms", "distances_Å": {"Zn–O": [1.979, 2.113]}, "sum_of_those_bonds'_orders": 0.31, "ligand's_intrinsic_charge_e": -0.81}, {"ligand": "PMe3", "count": 1, "distances_Å": {"Zn–P": 2.401}, "bond_order": 0.28, "relaxed_force_constant_N_per_m": 69, "ligand's_intrinsic_charge_e": 0.14}], "angles_degrees": {"O–Zn–O": [89, 90, 91, 93, 119, 176], "O–Zn–P": [85, 92, 113, 128]}, "centre's_charge_e": {"intrinsic": 1.47, "Bader": 1.29}, "dipole_moment_D": 3.4, "highest_filled_level_eV": -6.03, "orbital_gap_eV": 5.36, "zero_point_energy_kJ_per_mol": 889.5, "entropy_at_298_K_J_per_mol_K": 738, "strongest_harmonic_infrared_bands_[cm⁻¹,km/mol]": [[1471, 157], [1531, 356], [1570, 825], [1660, 1061], [1679, 270]], "atoms_Å": "Zn 0.000 0.000 0.000; C 3.826 -0.890 -1.865; C 2.782 -0.196 -1.032; O 1.608 -0.628 -1.149; C 3.184 0.865 -0.204; C 2.336 1.615 0.615; C 2.924 2.733 1.429; O 1.089 1.453 0.750; H 3.851 -1.946 -1.591; H 4.819 -0.461 -1.743; H 3.536 -0.838 -2.917; H 4.232 1.128 -0.205; H 2.734 2.537 2.487; H 3.993 2.854 1.269; H 2.410 3.664 1.180; C -0.643 -3.392 2.513; C -0.883 -2.034 1.914; O -0.110 -1.724 0.964; C -1.910 -1.244 2.441; C -2.253 0.044 2.000; C -3.379 0.761 2.698; O -1.702 0.668 1.059; H 0.373 -3.428 2.911; H -1.350 -3.636 3.304; H -0.703 -4.146 1.725; H -2.477 -1.656 3.263; H -3.844 0.162 3.478; H -2.990 1.684 3.133; H -4.133 1.047 1.962; C -0.737 -0.201 -3.564; P -1.446 0.080 -1.915; C -2.713 -1.215 -1.753; C -2.417 1.605 -2.087; H -0.035 0.603 -3.791; H -1.506 -0.241 -4.338; H -0.176 -1.135 -3.548; H -3.226 -1.081 -0.801; H -3.437 -1.181 -2.569; H -2.225 -2.190 -1.739; H -1.749 2.435 -2.319; H -3.172 1.519 -2.872; H -2.895 1.811 -1.129"}}, {"species": "Zn(acac)2", "name": "bis(acetylacetonato)zinc", "formula": "C10H14O4Zn", "spin": "singlet", "starts_relaxed": {"by the learned potential": 32, "by DFT, until clearly higher": 1}, "in_PBE0-D3(BJ)": {"bonds_to_the_centre": [{"ligand": "acac", "count": 2, "binds": "by 2 of its 2 possible donor atoms", "distances_Å": {"Zn–O": [1.937, 1.938]}, "sum_of_those_bonds'_orders": 0.42, "ligand's_intrinsic_charge_e": -0.77}], "angles_degrees": {"O–Zn–O": [97, 116]}, "centre's_charge_e": {"intrinsic": 1.53, "Bader": 1.39}, "dipole_moment_D": 0.0, "highest_filled_level_eV": -6.66, "orbital_gap_eV": 5.4, "zero_point_energy_kJ_per_mol": 592.5, "entropy_at_298_K_J_per_mol_K": 556, "strongest_harmonic_infrared_bands_[cm⁻¹,km/mol]": [[1449, 467], [1474, 150], [1509, 410], [1575, 941], [1645, 1249]], "atoms_Å": "Zn 0.000 0.000 0.000; C -3.290 -1.869 1.816; C -2.188 -0.886 1.556; O -1.479 -1.131 0.536; C -2.027 0.196 2.430; C -1.056 1.200 2.333; C -1.033 2.287 3.365; O -0.166 1.290 1.436; H -2.858 -2.865 1.930; H -3.947 -1.903 0.944; H -3.874 -1.622 2.700; H -2.718 0.263 3.258; H -1.147 3.251 2.867; H -1.812 2.171 4.115; H -0.056 2.292 3.852; C 3.704 -1.571 -1.196; C 2.396 -0.840 -1.245; O 1.721 -0.873 -0.173; C 2.026 -0.195 -2.431; C 0.846 0.528 -2.646; C 0.616 1.155 -3.988; O -0.078 0.715 -1.800; H 4.316 -1.150 -0.395; H 3.518 -2.616 -0.940; H 4.250 -1.519 -2.135; H 2.716 -0.262 -3.259; H 0.484 2.231 -3.859; H 1.431 0.969 -4.685; H -0.316 0.767 -4.406"}}, {"species": "PMe3", "name": "trimethylphosphine", "formula": "C3H9P", "smiles": "CP(C)C", "spin": "singlet"}], "run_times": ["search over shapes, conformers and spins, with the learned potential OrbMol-v2, 3 runs (13 to 42 atoms): 17 to 541 s each on 4 vCPUs (AMD EPYC).", "PBE0-D3(BJ) relaxations and vibrations, in the DFT code, 2 runs (29 to 42 atoms): 352 to 1,316 s each on 16 vCPUs (AMD EPYC).", "single points in four functionals, with PBE0's charges and bond orders, in the DFT code, 2 runs (29 to 42 atoms): 192 to 303 s each on 16 vCPUs (AMD EPYC).", "PBE0-D3(BJ) relaxations and vibrations, in the DFT code (13 atoms): 23 s on 4 vCPUs (AMD EPYC).", "single points in four functionals, with PBE0's charges and bond orders, in the DFT code (13 atoms): 56 s on 4 vCPUs (AMD EPYC).", "PBE0-D3(BJ) single points of the two unrelaxed fragments, in the DFT code (29 atoms): 25 s on 16 vCPUs (AMD EPYC)."]}